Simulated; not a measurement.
{"formula": "MnCl2F", "space_group": "C2/m", "property": "altermagnetism and spin splitting", "method": {"name": "r²SCAN+U (U = 1.7 eV on Mn)", "program": "dft", "known_error": "Its classing of a given order agreed with a second analysis for all 137 antiferromagnets in our tests, so it is as sure as the calculated order and structure."}, "notes": ["These values belong to the calculated collinear order, which may well not be the real one, and another order would have others.", "In the calculated order, spins are opposed in all of the Mn–Mn pairs at 3.49 Å and in none at 3.87 Å. The real crystal's pattern can be another.", "The remaining notes are on the crystal's structure and ground state.", "In our tests on five chlorides and bromides, the gap in r²SCAN with a U was up to 1.5 eV too narrow. We have tested no fluoride, whose gap may be several eV too narrow.", "r²SCAN+U can choose the wrong magnetic order, or give one to a crystal that really has none.", "With a U, an order of the d orbitals can distort a crystal far more than it really does."], "caution": "The crystal's structure or ground state is in some doubt; see the notes after the results.", "values": {"is_altermagnet": false, "largest_spin_moment_within_a_sphere_μB": 3.47}, "structure": {"cell": {"a": 12.397, "b": 3.868, "c": 3.489, "beta": 101.09}, "sites": [["Mn", "2a", 0, 0, 0], ["Cl", "4i", 0.136, 0, 0.6451], ["F", "2b", 0, 0.5, 0]], "relaxed_in": "r²SCAN+U (U = 1.7 eV on Mn)", "starting_structure": "a calculated one from the Open Quantum Materials Database"}, "ground_state": {"method": "r²SCAN+U", "program": "dft", "energy_above_hull_meV_per_atom": 18, "magnetic_order": "antiferromagnetic"}, "notes_on_the_results": {"notes": ["It isn't an altermagnet, since a translation takes one spin's atoms to the other's, which makes the two spins' bands the same at every k-point. None of the orders that were searched is one.", "The remaining notes are on the crystal's structure and ground state.", "The crystal's relaxation began in space group I-42d with 8 atoms in the primitive cell, and didn't keep that symmetry.", "The pattern of the opposed spins is in doubt, since the order that was lowest in rougher runs seems to lack a change of structure by which the ground state gained."]}}